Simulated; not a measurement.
{"formula": "Sr2P2TeO9", "space_group": "P-1", "property": "lattice thermal conductivity", "of": {"temperature_K": 600}, "method": {"name": "the phonons' Boltzmann equation with three-phonon, four-phonon and isotope scattering, and wave-like tunnelling between branches, on forces from r²SCAN", "program": "The DFT code, phono3py 4.13 and FourPhonon 1.3, with our own scripts for the force constants", "known_error": "In our test of r²SCAN near 300 K on 7 crystals with such strongly damped phonons, it was typically a factor of 1.4 from the measured value, and mostly too low."}, "notes": ["The crystal is taken as perfectly ordered, and any mixing of its elements on one kind of site, as in a solid solution, would usually lower the conductivity, and greatly if their masses differ widely.", "The conductivity is a mean over directions, for the perfect lattice as it is at 0 K, whether or not that survives to this temperature.", "The force constants were fitted to the forces in 142 randomly displaced supercells, with Born charges found by perturbation theory with r²SCAN.", "The strongest bonds set the cubic forces' share, which says little of a loosely held atom.", "The carriers' medians are weighted by the heat that each mode carries, and that of the free path needn't be the product of the other two. These medians follow whichever modes still carry the heat, so more scattering can raise them.", "Branches are counted from the lowest at each wavevector.", "The phonons' mesh has 175 wavevectors, and a listed mode's share of the heat is that of all its equivalent wavevectors together. The modes nearest Γ also stand for the longer waves that the mesh misses, so their shares, and those of the lowest frequencies, depend on the mesh. The four-phonon rates are sampled at random, so the lifetime and share of a mode that is scattered mostly that way can be far off.", "Tunnelling between branches is in the conductivity, and is left out of the shares of the heat and of the medians.", "An element's sites are numbered in the order in which the structure lists them.", "Wavevectors q are in the reciprocal axes of the conventional cell.", "The values leave out spin–orbit coupling.", "The remaining notes are on the crystal's structure and ground state.", "The gap in r²SCAN is typically 20 to 30% too narrow, by our tests."], "caution": "Some of these results are doubtful; see the notes after them.", "structure": {"cell": {"a": 6.703, "b": 7.269, "c": 8.617, "alpha": 77.71, "beta": 78.83, "gamma": 72.8}, "sites": [["Sr", "2i", 0.1, 0.3766, 0.2433], ["Sr", "2i", 0.3723, 0.8016, 0.4228], ["P", "2i", 0.1327, 0.1309, 0.6383], ["P", "2i", 0.3757, 0.518, 0.8161], ["Te", "2i", 0.344, 0.8959, 0.9576], ["O", "2i", 0.0554, 0.6906, 0.356], ["O", "2i", 0.0667, 0.9406, 0.6711], ["O", "2i", 0.1871, 0.54, 0.9447], ["O", "2i", 0.2816, 0.149, 0.4785], ["O", "2i", 0.2793, 0.1216, 0.7678], ["O", "2i", 0.3243, 0.5267, 0.6496], ["O", "2i", 0.3692, 0.0807, 0.1028], ["O", "2i", 0.4502, 0.6754, 0.15], ["O", "2i", 0.4842, 0.686, 0.8078]], "relaxed_in": "r²SCAN", "starting_structure": "a guess, made by putting other elements into another crystal's structure, and relaxing or resizing it with learned potentials"}, "values": {"conductivity_W_per_m_K": 0.99, "conductivity_by_axis_W_per_m_K": {"a": 0.89, "b": 1.1, "c": 1.0}, "principal_conductivities_W_per_m_K": [0.76, 1.1, 1.1], "isotopically_pure_conductivity_W_per_m_K": 0.99, "conductivity_in_100_nm_grains_W_per_m_K": 0.95, "conductivity_by_axis_within_one_100_nm_grain_W_per_m_K": {"a": 0.85, "b": 1.1, "c": 0.95}, "frequency_below_which_heat_is_carried_in_100_nm_grains_cm-1": {"50%": 49, "90%": 314}, "percent_of_heat_by_the_lowest_three_branches_in_100_nm_grains": 69, "lattice_thermal_diffusivity_mm2_per_s": 0.38, "isochoric_heat_capacity_MJ_per_m3_K": 2.64, "heat_carriers": {"median_free_path_nm": 5.7, "median_speed_km_per_s": 2.7, "median_lifetime_ps": 1.7, "percent_of_heat_capacity_that_carries_half_the_heat": 0.49}, "frequency_below_which_heat_is_carried_cm-1": {"50%": 45, "90%": 291}, "percent_of_heat_by_frequency_cm-1": {"0 to 100": 79, "100 to 200": 8, "200 to 300": 3, "300 to 400": 1, "400 to 500": 2, "500 to 600": 1, "600 to 700": 1, "over 700": 4}, "percent_of_heat_by_branch": {"1": 26, "2": 26, "3": 21, "4": 2, "5": 1, "6": 1, "7 to 84": 24}, "modes_that_carry_the_most_heat": [{"branch": 2, "at": "q = (1/7, 0, 0)", "equivalent_wavevectors": 2, "frequency_cm-1": 21, "speed_km_per_s": 3.2, "lifetime_ps": 9.8, "percent_of_heat": 3.9}, {"branch": 1, "at": "q = (1/7, 0, 0)", "equivalent_wavevectors": 2, "frequency_cm-1": 14, "speed_km_per_s": 3.2, "lifetime_ps": 8.6, "percent_of_heat": 3.6}, {"branch": 3, "at": "q = (0, 0, 1/5)", "equivalent_wavevectors": 2, "frequency_cm-1": 37, "speed_km_per_s": 4.6, "lifetime_ps": 3.8, "percent_of_heat": 3.5}, {"branch": 1, "at": "q = (0, 0, 1/5)", "equivalent_wavevectors": 2, "frequency_cm-1": 21, "speed_km_per_s": 2.8, "lifetime_ps": 9.9, "percent_of_heat": 3.5}, {"branch": 3, "at": "q = (1/7, 0, 0)", "equivalent_wavevectors": 2, "frequency_cm-1": 35, "speed_km_per_s": 4.5, "lifetime_ps": 4.0, "percent_of_heat": 3.3}, {"branch": 3, "at": "q = (0, 1/5, 0)", "equivalent_wavevectors": 2, "frequency_cm-1": 51, "speed_km_per_s": 4.7, "lifetime_ps": 2.7, "percent_of_heat": 3.1}, {"branch": 2, "at": "q = (0, 0, 1/5)", "equivalent_wavevectors": 2, "frequency_cm-1": 22, "speed_km_per_s": 3.1, "lifetime_ps": 6.0, "percent_of_heat": 2.6}, {"branch": 2, "at": "q = (0, 1/5, 0)", "equivalent_wavevectors": 2, "frequency_cm-1": 32, "speed_km_per_s": 3.5, "lifetime_ps": 3.0, "percent_of_heat": 1.9}], "heat_capacity_weighted_anharmonic_linewidth_percent_of_frequency": 7.9, "that_linewidth_without_four_phonon_scattering_percent": 4.9, "cubic_forces_at_classical_thermal_displacements_percent_of_harmonic": 19, "four_phonon_percent_of_heat_carrying_phonons_scattering": 26, "tunnelling_percent_of_conductivity": 52}, "ground_state": {"method": "r²SCAN", "program": "dft", "energy_above_hull_meV_per_atom": 0, "magnetic_order": "none"}, "notes_on_the_results": {"notes": ["The direction of the lowest principal value lies 30° from the normal to b and c.", "The conductivity would be 21% higher without four-phonon scattering, and unchanged in the relaxation-time approximation.", "Our own correction for the longest sound waves, which phono3py's mesh samples poorly, gives 9% of the conductivity.", "The grains' walls are taken to scatter every phonon. The conductivity in grains includes 0.51 W/(m K) of tunnelling, which was calculated again with the walls' scattering added to the modes' widths. The values by axis within one grain include tunnelling.", "Tunnelling isn't calculated again for the mean values without four-phonon scattering and with one isotope of each element, but is held at 0.51 W/(m K).", "By the fitted force constants, the lowest optical mode at Γ is 67 cm⁻¹, with 44% of its kinetic energy on Sr (28% on Sr2 and 16% on Sr1), 43% on O (19% on O1) and 10% on Te; and the lowest mode of the waves that double the cell, at q = (0, 1/2, 0), is 26 cm⁻¹, with 46% of its kinetic energy on Sr (24% on Sr1 and 22% on Sr2), 31% on O, 12% on P and 11% on Te. Under 40 cm⁻¹ the fit can be off by tens of cm⁻¹, and can hide a weak instability. A mode can be low because its atoms are heavy, so these shares needn't show which atom is held most loosely.", "At 600 K its phonons are strongly damped. Heat then also shifts their frequencies, which is left out, and can change the value by a third or more.", "A separate calculation of its harmonic spectrum, by frozen waves, found no imaginary mode at its own wavevectors."]}, "run_times": {"this_property": ["Drawing of randomly displaced supercells: 5 s on 4 vCPUs (AMD EPYC).", "r²SCAN single point, 140 runs: from 8 s (112 atoms, 2 k-points) to 54 s (140 atoms, 4 k-points) on 16 vCPUs, summing to 50 min.", "r²SCAN single point, 6 runs (84 atoms, 2 k-points): 23 to 43 s each on 4 vCPUs (Intel Xeon), summing to 3.5 min.", "r²SCAN DFPT permittivity and Born charges with their ground state (28 atoms, 32 k-points, further k-points of its own for the field's response): 48 s on 16 vCPUs (Intel Xeon).", "phono3py and FourPhonon, phonon Boltzmann transport with three-phonon scattering and randomly sampled four-phonon processes, after a fit of force constants to given forces (28 atoms, 175 three-phonon q-points): 21 min on 32 vCPUs (AMD EPYC).", "Together these used 25 vCPU-hours."]}}